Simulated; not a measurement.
{"formula": "Cd4BeTe5", "space_group": "I-4", "property": "lattice thermal conductivity", "of": {"temperature_K": 300}, "method": {"name": "the phonons' Boltzmann equation with three-phonon, four-phonon and isotope scattering, and wave-like tunnelling between branches, on forces from r²SCAN+rVV10", "program": "The DFT code, phono3py 4.13 and FourPhonon 1.3, with our own scripts for the force constants", "known_error": "In our test of r²SCAN near 300 K on 44 crystals that are bonded in three dimensions, it lay typically 13% above single crystals' measured values and 50% above polycrystals', and one in ten was off by a factor of 2."}, "notes": ["Cd and Be are ordered here on sites with like surroundings, over which a real sample may mix them at random. The conductivity is the ordered model's. Scattering by disorder is left out, so the disordered alloy's may be several times lower, above all where it mixes unlike masses.", "The conductivity is a mean over directions, for the perfect lattice as it is at 0 K, whether or not that survives to this temperature.", "The force constants were fitted to the forces in 142 randomly displaced supercells, with Born charges found by perturbation theory with r²SCAN.", "The strongest bonds set the cubic forces' share, which says little of a loosely held atom.", "The carriers' medians are weighted by the heat that each mode carries, and that of the free path needn't be the product of the other two. These medians follow whichever modes still carry the heat, so more scattering can raise them.", "Branches are counted from the lowest at each wavevector.", "The phonons' mesh has 882 wavevectors, and a listed mode's share of the heat is that of all its equivalent wavevectors together. The modes nearest Γ also stand for the longer waves that the mesh misses, so their shares, and those of the lowest frequencies, depend on the mesh. The four-phonon rates are sampled at random, so the lifetime and share of a mode that is scattered mostly that way can be far off.", "Tunnelling between branches is in the conductivity, and is left out of the shares of the heat and of the medians.", "The grains' walls are taken to scatter every phonon. The values by axis within one grain have the bulk crystal's tunnelling.", "An element's sites are numbered in the order in which the structure lists them.", "Wavevectors q are in the reciprocal axes of the conventional cell.", "The values leave out spin–orbit coupling.", "The remaining notes are on the crystal's structure and ground state.", "The gap in r²SCAN+rVV10 is typically 20 to 30% too narrow, by our tests.", "With spin–orbit coupling a gap in r²SCAN+rVV10 is usually too narrow, so it needn't be nearer the real one than the gap without."], "structure": {"cell": {"a": 9.977, "c": 6.362}, "sites": [["Cd", "8g", 0.1027, 0.2914, 0.4993], ["Be", "2a", 0, 0, 0], ["Te", "2c", 0, 0.5, 0.25], ["Te", "8g", 0.0872, 0.817, 0.7801]], "relaxed_in": "r²SCAN+rVV10", "starting_structure": "a calculated one, made by putting other elements into a structure from the Materials Project or the Crystallography Open Database and relaxing it with the learned potential PET-OMat"}, "values": {"conductivity_W_per_m_K": 3.6, "conductivity_by_axis_W_per_m_K": {"a": 3.8, "b": 3.8, "c": 3.2}, "isotopically_pure_conductivity_W_per_m_K": 3.7, "conductivity_in_100_nm_grains_W_per_m_K": 1.5, "conductivity_by_axis_within_one_100_nm_grain_W_per_m_K": {"a": 1.6, "b": 1.6, "c": 1.4}, "frequency_below_which_heat_is_carried_in_100_nm_grains_cm-1": {"50%": 29, "90%": 84}, "percent_of_heat_by_the_lowest_three_branches_in_100_nm_grains": 69, "lattice_thermal_diffusivity_mm2_per_s": 2.9, "isochoric_heat_capacity_MJ_per_m3_K": 1.24, "heat_carriers": {"median_free_path_nm": 190, "median_speed_km_per_s": 1.8, "median_lifetime_ps": 81, "percent_of_heat_capacity_that_carries_half_the_heat": 0.37}, "frequency_below_which_heat_is_carried_cm-1": {"50%": 21, "90%": 50}, "percent_of_heat_by_frequency_cm-1": {"0 to 10": 8, "10 to 20": 40, "20 to 30": 28, "30 to 40": 12, "40 to 50": 2, "50 to 60": 2, "60 to 70": 1, "70 to 80": 2, "over 80": 5}, "percent_of_heat_by_branch": {"1": 32, "2": 29, "3": 25, "4": 1, "5": 1, "6": 1, "7 to 30": 11}, "modes_that_carry_the_most_heat": [{"branch": 3, "at": "q = (1/7, 0, 0)", "equivalent_wavevectors": 4, "frequency_cm-1": 16, "speed_km_per_s": 3.4, "lifetime_ps": 250, "percent_of_heat": 7.8}, {"branch": 3, "at": "q = (1/7, 0, 1/9)", "equivalent_wavevectors": 8, "frequency_cm-1": 27, "speed_km_per_s": 3.4, "lifetime_ps": 80, "percent_of_heat": 5.2}, {"branch": 1, "at": "q = (1/7, 0, 0)", "equivalent_wavevectors": 4, "frequency_cm-1": 8, "speed_km_per_s": 2.1, "lifetime_ps": 370, "percent_of_heat": 4.7}, {"branch": 2, "at": "q = (1/7, 0, 1/9)", "equivalent_wavevectors": 8, "frequency_cm-1": 15, "speed_km_per_s": 2.2, "lifetime_ps": 140, "percent_of_heat": 3.9}, {"branch": 2, "at": "q = (1/7, 0, 0)", "equivalent_wavevectors": 4, "frequency_cm-1": 9, "speed_km_per_s": 2.0, "lifetime_ps": 300, "percent_of_heat": 3.4}, {"branch": 3, "at": "q = (1/7, 1/7, 0)", "equivalent_wavevectors": 4, "frequency_cm-1": 23, "speed_km_per_s": 3.3, "lifetime_ps": 120, "percent_of_heat": 3.2}, {"branch": 2, "at": "q = (1/7, 1/7, 1/9)", "equivalent_wavevectors": 8, "frequency_cm-1": 16, "speed_km_per_s": 2.1, "lifetime_ps": 140, "percent_of_heat": 3.1}, {"branch": 1, "at": "q = (1/7, 0, 1/9)", "equivalent_wavevectors": 8, "frequency_cm-1": 10, "speed_km_per_s": 1.5, "lifetime_ps": 250, "percent_of_heat": 3.0}], "heat_capacity_weighted_anharmonic_linewidth_percent_of_frequency": 1.4, "cubic_forces_at_classical_thermal_displacements_percent_of_harmonic": 23, "four_phonon_percent_of_heat_carrying_phonons_scattering": 18, "tunnelling_percent_of_conductivity": 3}, "ground_state": {"method": "r²SCAN+rVV10", "program": "dft", "energy_above_hull_meV_per_atom": 11, "magnetic_order": "none"}, "notes_on_the_results": {"notes": ["The conductivity would be 34% higher without four-phonon scattering, and unchanged in the relaxation-time approximation.", "Our own correction for the longest sound waves, which phono3py's mesh samples poorly, gives 17% of the conductivity.", "Tunnelling isn't calculated again for the mean values without four-phonon scattering, with one isotope of each element and in grains, but is held at 0.09 W/(m K).", "By the fitted force constants, the lowest optical mode at Γ is 44 cm⁻¹, moving the atoms mostly perpendicular to c, with 60% of its kinetic energy on Cd and 40% on Te (40% on Te2); and the lowest mode of the waves that double the cell, at q = (1/2, 0, 1/2), is 30 cm⁻¹, with 51% of its kinetic energy on Cd and 49% on Te (36% on Te2 and 13% on Te1). Under 40 cm⁻¹ the fit can be off by tens of cm⁻¹, and can hide a weak instability.", "A separate calculation of its harmonic spectrum, by frozen waves, found no imaginary mode at its own wavevectors."]}, "run_times": {"this_property": ["Drawing of randomly displaced supercells: 2 s on 4 vCPUs (AMD EPYC).", "r²SCAN+rVV10 single point, 138 runs: from 8 s (30 atoms, 9 k-points) to 45 s (50 atoms, 2×2×2 k-mesh) on 16 vCPUs, summing to 45 min.", "r²SCAN+rVV10 single point, 8 runs (30 atoms, 6 k-points): 27 to 50 s each on 4 vCPUs (AMD EPYC), summing to 5.1 min.", "r²SCAN DFPT permittivity and Born charges with their ground state (10 atoms, 45 k-points, 6×6×6 k-mesh for the density and further k-points of its own for the field's response): 5.7 min on 4 vCPUs (Intel Xeon 6975P-C).", "phono3py and FourPhonon, phonon Boltzmann transport with three-phonon scattering and randomly sampled four-phonon processes, after a fit of force constants to given forces (10 atoms, 882 three-phonon q-points): 2.6 min on 16 vCPUs (Intel Xeon).", "Together these used 13 vCPU-hours."]}}